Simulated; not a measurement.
{"formula": "Ba3Ga(BO3)3", "space_group": "R-3", "property": "spin–orbit splittings at the band edges", "method": {"name": "r²SCAN with spin–orbit coupling", "program": "dft", "known_error": "In our tests on 11 semiconductors with no atom heavier than tellurium, r²SCAN's split-off energies were typically 5% under the measured ones (in Carrier and Wei, arXiv:cond-mat/0403409), while its gaps are usually too narrow, and its spin splittings have had only one test against measurement (Sakano et al., arXiv:1205.3005)."}, "notes": ["The bands, and so the gap, were made self-consistent with spin–orbit coupling, with no atom moved.", "The crystal has an inversion, which with time reversal keeps every level twofold, so no band's spins are split.", "Coordinates of k are in the reciprocal axes of the conventional cell.", "The remaining notes are on the crystal's structure and ground state.", "The gap in r²SCAN is typically 20 to 30% too narrow, by our tests."], "values": {"r²SCAN_gap_without_the_coupling_eV": 4.77, "r²SCAN_gap_with_the_coupling_eV": 4.76, "valence_top_at": "zone-boundary point k = (0, 1, 0.5)", "conduction_bottom_at": "Γ", "valence_spin_splitting_meV": 0, "valence_spin_splitting_coefficient_α_eV_Å": 0, "conduction_spin_splitting_meV": 0, "conduction_spin_splitting_coefficient_α_eV_Å": 0}, "structure": {"cell": {"a": 12.63, "c": 9.124}, "sites": [["Ba", "18f", 0.0381, 0.4715, 0.3025], ["Ga", "3a", 0, 0, 0], ["Ga", "3b", 0, 0, 0.5], ["B", "18f", 0.0522, 0.1762, 0.2332], ["O", "18f", 0.0144, 0.2563, 0.1903], ["O", "18f", 0.0267, 0.8881, 0.1359], ["O", "18f", 0.0458, 0.1486, 0.3815]], "relaxed_in": "r²SCAN", "starting_structure": "a guess, made by putting other elements into another crystal's structure, and relaxing or resizing it with learned potentials"}, "ground_state": {"method": "r²SCAN", "program": "dft", "energy_above_hull_meV_per_atom": 0, "magnetic_order": "none"}, "notes_on_the_results": {"notes": ["Without the coupling, neither edge is a threefold level that lies clear of the other bands, so no split-off energy is given."]}, "run_times": {"this_property": ["r²SCAN+SOC single point with band energies (32 atoms, 3×3×3 k-mesh, with a search for the band edges over many further k-points): 22 s on 16 vCPUs (AMD EPYC)."]}}